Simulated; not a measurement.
{"formula": "Sn3O(PO4)3", "space_group": "P2_1/m", "property": "Mössbauer parameters", "of": {"nucleus": "119Sn"}, "method": {"name": "r²SCAN", "program": "dft", "known_error": "In our tests its isomer shifts missed 27 measured ones by 0.12 mm/s on average, and its splittings were typically a quarter off, and too large for tin(II)."}, "notes": ["The parameters are for atoms at rest. Velocities are for the γ ray of 23.87 keV. The splitting has the sign of eQVzz, for the excited level's tabulated quadrupole moment Q of −132 mb (Stone, IAEA, INDC(NDS)-0833, 2021). A site's number counts its element's sites in the structure's order.", "The isomer shift is against CaSnO₃ or SnO₂, from the density at the nucleus by a straight line that is fitted to the measured shifts of 27 sites. How well it ranks similar crystals hasn't been tested.", "Spin–orbit coupling is left out, which can move the gradients at and beside Sn. In our tests it moved some heavy elements' by next to nothing, and Bi's in Bi₂Se₃ by over half."], "structure": {"cell": {"a": 7.609, "b": 6.544, "c": 10.941, "beta": 95.64}, "sites": [["Sn", "2a", 0, 0, 0], ["Sn", "2e", 0.2385, 0.25, 0.5417], ["Sn", "2e", 0.6437, 0.25, 0.7991], ["P", "2e", 0.2379, 0.25, 0.2253], ["P", "2e", 0.3115, 0.25, 0.8793], ["P", "2e", 0.799, 0.25, 0.5215], ["O", "2e", 0.0757, 0.25, 0.1177], ["O", "2e", 0.1552, 0.25, 0.3445], ["O", "2e", 0.3593, 0.25, 0.7433], ["O", "2e", 0.4986, 0.25, 0.9475], ["O", "2e", 0.6639, 0.25, 0.6196], ["O", "2e", 0.8772, 0.25, 0.9102], ["O", "2e", 0.9839, 0.25, 0.5917], ["O", "4f", 0.2088, 0.0558, 0.906], ["O", "4f", 0.237, 0.5661, 0.5634], ["O", "4f", 0.3448, 0.061, 0.2]], "relaxed_in": "r²SCAN", "starting_structure": "a calculated one from the Materials Project"}, "values": {"sites": {"Sn1": {"isomer_shift_mm_per_s": 0.05, "quadrupole_splitting_mm_per_s": -1.21, "Vzz_1e21_V_per_m2": 13.8, "asymmetry": 0.59, "Vzz_axis": "at 86° to its shortest bond (to O)"}, "Sn2": {"isomer_shift_mm_per_s": 1.93, "quadrupole_splitting_mm_per_s": -1.24, "Vzz_1e21_V_per_m2": 14.6, "asymmetry": 0.39, "Vzz_axis": "towards a neighbouring O"}, "Sn3": {"isomer_shift_mm_per_s": -0.12, "quadrupole_splitting_mm_per_s": 0.76, "Vzz_1e21_V_per_m2": -8.88, "asymmetry": 0.41, "Vzz_axis": "towards a neighbouring O"}}, "mean_isomer_shift_mm_per_s": 0.62}, "ground_state": {"method": "r²SCAN", "program": "dft", "energy_above_hull_meV_per_atom": 120, "magnetic_order": "none"}, "notes_on_the_results": {"notes": ["By Löwdin's projections, Sn1's valence shell holds 0.81 s and 1.37 p electrons, of which the p orbital along the axis of Vzz holds 0.43 electrons, and the two across it 0.47 each on average; Sn2's valence shell holds 1.28 s and 1.30 p electrons, of which the p orbital along the axis of Vzz holds 0.39 electrons, and the two across it 0.45 each on average; Sn3's valence shell holds 0.77 s and 1.36 p electrons, of which the p orbital along the axis of Vzz holds 0.46 electrons, and the two across it 0.45 each on average. These counts move charge from anions to cations, so they compare only between sites with like neighbours, and to about 0.03 electron. In our tests an imbalance of under 0.2 electron followed the gradient poorly. In a few test crystals an s electron was worth about +3.6 mm/s of shift, and a p electron −0.4.", "The remaining notes are on the crystal's structure and ground state.", "The ground state's Fermi level lies about 0.7 eV above a gap of about 2.0 eV, with 2 electrons between them for every 38 atoms."]}, "run_times": {"this_property": ["r²SCAN single point with electric field gradients, 2 runs (38 atoms): 25 s (96 k-points) and 26 s (196 k-points) on 16 vCPUs (AMD EPYC).", "r²SCAN single point (38 atoms, 168 k-points): 94 s on 16 vCPUs (Intel Xeon).", "Together these used 39 vCPU-minutes."]}}